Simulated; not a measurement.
{"material": "amorphous Al₃O₃N", "defect": "Cl in place of N", "method": "These results are calculated by density functional theory, in the hybrid HSE06 unless a key names another functional. The film is modelled by 6 periodic cells, with no surface, which were chosen from 12 for a low energy and a wide gap. First the learned potential PET-MAD-S 1.6 quenched them from the melt at about 60 K/ps, with springs to keep hot anions from pairing. r²SCAN then aged each by keeping whichever of over 100 local disturbances lowered it, and r²SCAN+rVV10 relaxed it to zero stress. Plain r²SCAN then relaxed its atoms once more. Each site is a random N atom of a cell. The film only relaxes about the defect, and isn't melted or annealed with it, so an impurity that was there during growth may be bonded otherwise. Our plane-wave PAW DFT code relaxed each charge at fixed volume and spin, first in r²SCAN (500 eV) from distorted starts and from the neighbouring charges' structures, and then in HSE06 (450 eV) from the best of those, at the k-point (¼, ¼, ¼), with Γ too for the band edges. Spin–orbit coupling and zero-point motion are left out. Charged cells have Kumagai and Oba's correction, and vertical levels that of Gake et al., both in our own code, with the film's dielectric constants from perturbation theory in r²SCAN, at Γ in one to three of its cells. A carrier that is trapped away from the defect gets a point charge of its own, even in a neutral cell. Where such a neutral has one pair and no spin, the defect's point charge is shifted by the dipole of the ions' moves. With a distant carrier the correction is rough, and can be off by more than the error stated below.", "known_error": "In our tests, mostly on vacancies, H and main-group guests in oxides and nitrides, a site's thermodynamic level in HSE06 moved by 0.05 eV in VASP at the same structures (root mean square), by 0.2 in a cell four times as large, and by 0.2 with 60% more starts, which moved a mean of six sites by 0.1. Most hardly moved, and a few by 1 eV or more. Those starts moved HSE06's vertical levels by 0.4 eV, and formation energies in both HSE06 and r²SCAN by 0.2, apart from two sites in Si₃N₄. Where we compared them, HSE06's gaps of such cells lay from about 1.5 eV under measured ones (SiO₂ and AlN) to about 1 over (Nb₂O₅), so whether a level near an edge is in a real film's gap isn't settled.", "check_against_measurements": "We found no measured level of an identified defect in an amorphous nitride. In HSE06, eleven vertical levels in amorphous oxides were 0.9 eV from measured absorption, photoemission and detrapping energies (root mean square), which misses our bar of 0.6, though an absorption also has the attraction that these leave out. The error in a change was 1.2 eV, against 2.1 for predicting none. HSE06's thermodynamic levels in two silicate glasses failed against redox potentials in melts: under 80% of pairs were in order, and changes were worse than predicting none. A melt compensates each charge and these cells don't, and the errors follow the defect's charge, by about 1 eV for each unit.", "definitions": "A level is the Fermi level at which two relaxed charges are equal in energy, whatever barrier lies between them. A vertical level keeps the atoms of its first charge, and has no attraction between electron and hole. Each method's edges are its own highest filled and lowest empty levels of the same cell with nothing added. They can be tail states, and they and the film's own traps can lie on the miscoordinated atoms that a fast quench leaves. U is the level at which a charge gains an electron less that at which it loses one. It is given only at sites where every carrier is on or beside the defect, so its mean needn't be the difference of the mean levels. A carrier counts as spread if under about half of it lies in a sphere of 15 atoms' volume. So small a cell can't hold a shallow, hydrogen-like state. A state with no unpaired electron is spin-restricted. Each method has its own state of each charge, which is the lowest that it found before any correction, except that one with a spread carrier has to be 0.7 eV lower to count, and one with a carrier trapped elsewhere 0.5 eV. Charges that weren't tried can be lower, as the film itself can trap further carriers. A bond is any contact within 0.45 Å of the covalent radii's sum that no third atom bridges at over 80°. But two cations, or two anions, that have two N or O neighbours in common count as bonded only if they share a filled orbital near the gap. Formation energies have the Fermi level at the method's own valence edge, and exchange atoms with Cl₂ molecules and N₂ molecules. They leave out what the glass itself gained, where undoing the defect shows a gain. An atom's spin or share is that in its Voronoi cell. Where a state lists contacts between the film's cations, two that have an N or O neighbour in common appear only if they share a filled orbital near the gap. A real bond can be missing from that list.", "charges_tried": ["+2", "+1", "0", "−1"], "site": "5 of 6", "place_angstrom": [4.0, 3.32, 9.25], "bonds_of_the_N_that_was_there_in_r2scan": "Al at 1.87, Al at 1.89, Al at 1.90, Al at 2.06 Å", "the_host_cells_atoms_by_number_of_bonds_in_r2scan": {"Al": {"4": 36, "5": 11, "6": 1}, "N": {"3": 1, "4": 15}, "O": {"2": 4, "3": 42, "4": 2}}, "structure_before_relaxing_made_from_the_r2scan_host": {"lattice_angstrom": [[10.747, 0.063, -0.013], [0.063, 10.607, -0.083], [-0.013, -0.084, 10.771]], "positions_angstrom": {"Al1": [4.97, 9.15, 8.51], "Al2": [7.06, 2.81, 0.68], "Al3": [4.66, 8.44, 1.82], "Al4": [0.0, 4.82, 3.97], "Al5": [1.04, 0.52, 3.96], "Al6": [10.38, 3.43, 6.96], "Al7": [1.44, 8.41, 1.84], "Al8": [4.09, 1.99, 5.47], "Al9": [0.85, 1.63, 9.69], "Al10": [5.42, 4.84, 6.06], "Al11": [10.29, 10.41, 0.1], "Al12": [6.52, 3.32, 3.67], "Al13": [8.09, 8.86, 5.52], "Al14": [4.03, 7.39, 6.82], "Al15": [5.73, 10.06, 4.16], "Al16": [8.5, 2.11, 8.92], "Al17": [7.48, 10.3, 1.66], "Al18": [2.21, 3.86, 5.64], "Al19": [1.38, 2.98, 1.75], "Al20": [2.85, 3.93, 10.62], "Al21": [6.45, 6.98, 9.17], "Al22": [5.55, 5.58, 1.44], "Al23": [3.93, 1.57, 8.52], "Al24": [3.11, 9.58, 5.5], "Al25": [1.36, 7.62, 8.22], "Al26": [2.93, 4.55, 7.99], "Al27": [8.13, 5.8, 4.82], "Al28": [8.09, 5.38, 10.43], "Al29": [6.74, 0.98, 6.61], "Al30": [8.04, 4.92, 7.69], "Al31": [2.77, 5.56, 2.85], "Al32": [5.24, 0.34, 0.28], "Al33": [8.39, 7.1, 2.32], "Al34": [9.85, 7.68, 10.35], "Al35": [8.19, 9.63, 8.49], "Al36": [1.31, 1.1, 6.67], "Al37": [2.24, 10.04, 9.14], "Al38": [3.59, 6.93, 9.96], "Al39": [9.07, 2.25, 4.69], "Al40": [5.78, 6.73, 4.04], "Al41": [5.72, 4.04, 9.25], "Al42": [9.47, 7.08, 7.56], "Al43": [1.74, 6.68, 5.58], "Al44": [10.71, 9.27, 6.23], "Al45": [2.51, 0.35, 1.35], "Al46": [9.08, 4.17, 2.27], "Al47": [4.35, 2.81, 2.24], "Al48": [9.7, 10.02, 3.06], "N49": [9.24, 5.75, 3.33], "N50": [5.91, 3.66, 1.81], "N51": [2.95, 3.99, 1.75], "N52": [6.61, 4.83, 4.68], "N53": [4.24, -0.02, 9.52], "N54": [9.12, 3.63, 8.21], "N55": [8.16, 6.39, 8.83], "N56": [1.42, 10.25, 5.49], "N57": [4.75, 7.25, 8.58], "N58": [3.85, 3.96, 6.37], "N59": [9.0, 8.8, 7.11], "N60": [6.22, 5.45, 10.39], "N61": [1.72, 5.2, 4.48], "N62": [1.32, 0.25, -0.03], "N63": [2.1, 1.23, 8.31], "O64": [7.52, 2.08, 5.53], "O65": [9.13, 9.28, 9.92], "O66": [1.01, 9.34, 7.9], "O67": [10.09, 1.07, 3.94], "O68": [2.93, 7.86, 5.21], "O69": [4.04, 9.2, 6.99], "O70": [0.74, 9.66, 2.88], "O71": [10.42, 1.7, 6.7], "O72": [3.06, 9.29, 1.68], "O73": [5.86, 9.45, 1.0], "O74": [5.13, 6.57, 5.79], "O75": [7.7, 0.71, 8.09], "O76": [1.78, 1.45, 2.58], "O77": [8.43, 8.83, 2.4], "O78": [6.71, 9.99, 5.69], "O79": [4.35, 7.02, 0.79], "O80": [6.93, 2.8, 9.66], "O81": [8.91, 5.81, 6.4], "O82": [6.84, 1.05, 0.6], "O83": [5.02, 1.48, 6.99], "O84": [0.05, 3.76, 2.51], "O85": [1.3, 4.02, 7.21], "O86": [2.51, 6.42, 7.27], "O87": [9.2, 0.27, 1.57], "O88": [2.66, 5.43, 9.67], "O89": [10.09, 3.72, 5.17], "O90": [0.35, 7.38, 6.38], "O91": [10.68, 6.99, 8.93], "O92": [6.71, 6.59, 2.32], "O93": [8.23, 2.95, 3.2], "O94": [8.49, 3.98, 0.65], "O95": [4.47, 5.87, 3.07], "O96": [2.22, 2.11, 5.33], "O97": [6.73, 0.32, 3.23], "O98": [5.18, 8.48, 3.53], "O99": [2.46, 8.22, 9.53], "O100": [0.21, 8.56, 0.61], "O101": [9.58, 9.32, 4.72], "O102": [4.84, 2.6, 3.97], "O103": [6.29, 4.57, 7.62], "O104": [1.75, 6.79, 2.25], "O105": [9.85, 1.3, 9.79], "O106": [1.32, 3.09, -0.06], "O107": [6.67, 8.85, 8.88], "O108": [7.43, 7.43, 4.73], "O109": [4.07, 1.28, 1.29], "O110": [8.97, 6.67, 0.65], "O111": [4.11, 0.18, 4.8], "Cl112": [4.0, 3.32, 9.25]}}, "gap_in_hse06_ev": 4.52, "gap_in_r2scan_ev": 3.7, "levels": [{"charges": "+2/+1", "above_valence_edge_in_hse06_ev": 3.57, "below_conduction_edge_in_hse06_ev": 0.95, "above_valence_edge_in_r2scan_ev": 2.95, "notes_on_hse06": ["Here a carrier lies mainly on the film's atoms beyond the defect's first neighbours at charge +1, in a trap that the film has anyway or that the defect made."]}, {"charges": "+1/0", "above_valence_edge_in_hse06_ev": 3.52, "below_conduction_edge_in_hse06_ev": 1.0, "above_valence_edge_in_r2scan_ev": 2.97, "notes_on_hse06": ["Here a carrier lies mainly on the film's atoms beyond the defect's first neighbours at charge +1 and 0, in a trap that the film has anyway or that the defect made."]}, {"charges": "0/−1", "above_valence_edge_in_hse06_ev": null, "below_conduction_edge_in_hse06_ev": null, "notes_on_hse06": ["Here there is no value, as our model of point charges can't reliably place the carriers of charge −1."]}, {"charges": "+2/0", "above_valence_edge_in_hse06_ev": 3.55, "below_conduction_edge_in_hse06_ev": 0.97, "above_valence_edge_in_r2scan_ev": 2.96, "notes_on_hse06": ["Here a carrier lies mainly on the film's atoms beyond the defect's first neighbours at charge 0, in a trap that the film has anyway or that the defect made."]}], "states_in_hse06": [{"charge": "+2", "unpaired_electrons": 0, "lowest_of_the_charges_tried_at_fermi_levels": "unknown, as one charge has no reliable energy", "formation_energy_in_hse06_ev": -2.94, "formation_energy_in_r2scan_ev": -1.73, "correction_included_in_hse06_ev": 0.97, "bonds_of_the_added_Cl": "Al at 2.19, Al at 2.26 Å", "unpaired_electrons_tried_in_either_method": [0], "starts": {"HSE06": 1, "r²SCAN": 8}, "largest_force_ev_per_angstrom": 0.029, "relaxed_positions_of_atoms_that_moved_over_0.15_angstrom": {"Al5": [0.95, 0.3, 3.92], "Al7": [1.41, 8.25, 1.69], "Al8": [4.12, 1.68, 5.25], "Al9": [0.87, 1.8, 9.79], "Al10": [5.46, 4.97, 6.17], "Al18": [2.37, 3.93, 5.78], "Al19": [1.34, 2.8, 1.86], "Al20": [1.99, 4.8, 11.3], "Al23": [3.95, 1.34, 8.33], "Al25": [1.33, 7.84, 8.31], "Al26": [2.61, 4.96, 8.02], "Al30": [8.19, 4.98, 7.73], "Al31": [2.78, 5.48, 3.0], "Al41": [6.02, 4.15, 9.26], "N51": [2.81, 3.93, 1.94], "N58": [3.81, 4.44, 6.73], "N62": [1.34, 0.39, 0.06], "O66": [0.99, 9.52, 7.97], "O70": [0.68, 9.41, 2.87], "O72": [3.02, 9.15, 1.68], "O74": [5.26, 6.71, 5.8], "O76": [1.8, 1.29, 2.7], "O84": [0.03, 3.64, 2.61], "O86": [2.38, 6.66, 7.37], "O96": [2.44, 2.18, 5.54], "O103": [6.45, 4.64, 7.64], "O104": [1.77, 6.4, 1.71], "O106": [1.11, 3.33, 0.09], "O111": [4.13, 0.01, 4.67], "Cl112": [4.13, 3.14, 9.68]}}, {"charge": "+1", "unpaired_electrons": 1, "carriers": "some trapped elsewhere in the film", "lowest_of_the_charges_tried_at_fermi_levels": "unknown, as one charge has no reliable energy", "formation_energy_in_hse06_ev": 0.63, "formation_energy_in_r2scan_ev": 1.22, "correction_included_in_hse06_ev": 0.34, "bonds_of_the_added_Cl": "Al at 2.19, Al at 2.24 Å", "atoms_with_most_spin": [{"atom": "Al20", "spin": 0.57, "from_the_added_atom_angstrom": 3.1, "bonds": "O at 1.76, O at 1.81, N at 1.92 Å"}], "other_minima": [{"uncorrected_energy_over_this_in_hse06_ev": 0.38, "unpaired_electrons": 1}, {"uncorrected_energy_over_this_in_hse06_ev": 0.53, "unpaired_electrons": 1}, {"uncorrected_energy_over_this_in_hse06_ev": 0.72, "unpaired_electrons": 1, "carriers": "on or beside the defect"}], "unpaired_electrons_tried_in_either_method": [1], "starts": {"HSE06": 4, "r²SCAN": 18}, "largest_force_ev_per_angstrom": 0.038, "relaxed_positions_of_atoms_that_moved_over_0.15_angstrom": {"Al4": [-0.03, 4.67, 4.06], "Al8": [4.13, 1.77, 5.3], "Al12": [6.37, 3.47, 3.58], "Al18": [2.33, 3.89, 5.76], "Al19": [1.29, 2.87, 1.83], "Al20": [1.92, 4.66, 11.04], "Al23": [3.96, 1.26, 8.35], "Al26": [2.66, 4.94, 7.91], "Al31": [2.72, 5.52, 3.0], "Al39": [8.9, 2.25, 4.6], "Al41": [5.99, 4.14, 9.25], "Al43": [1.55, 6.94, 4.93], "Al47": [4.21, 2.87, 2.15], "N51": [2.74, 4.03, 1.85], "N58": [3.84, 4.25, 6.67], "O71": [10.51, 1.62, 6.8], "O84": [-0.05, 3.61, 2.61], "O86": [2.45, 6.6, 7.36], "O89": [9.95, 3.62, 5.2], "O90": [0.38, 7.49, 6.14], "O93": [8.06, 2.98, 3.15], "O96": [2.39, 2.13, 5.5], "O97": [6.86, 0.22, 3.27], "O104": [1.67, 7.04, 3.02], "O106": [1.12, 3.14, 0.03], "O111": [4.17, 0.08, 4.7], "Cl112": [4.17, 3.02, 9.71]}}, {"charge": "0", "unpaired_electrons": 0, "carriers": "some trapped elsewhere in the film", "lowest_of_the_charges_tried_at_fermi_levels": "unknown, as one charge has no reliable energy", "formation_energy_in_hse06_ev": 4.16, "formation_energy_in_r2scan_ev": 4.2, "correction_included_in_hse06_ev": 0.33, "bonds_of_the_added_Cl": "Al at 2.18, Al at 2.23 Å", "trapped_pairs": [{"what": "a pair of electrons", "mainly_on": [{"atom": "Al20", "share": 0.46, "from_the_added_atom_angstrom": 3.3, "bonds": "O at 1.83, O at 1.91, N at 2.05 Å"}]}], "unpaired_electrons_tried_in_either_method": [0, 2], "starts": {"HSE06": 1, "r²SCAN": 50}, "largest_force_ev_per_angstrom": 0.028, "relaxed_positions_of_atoms_that_moved_over_0.15_angstrom": {"Al4": [-0.02, 4.68, 4.05], "Al8": [4.14, 1.8, 5.33], "Al12": [6.39, 3.47, 3.57], "Al20": [1.81, 4.87, 11.12], "Al23": [3.97, 1.25, 8.37], "Al25": [1.36, 7.73, 8.1], "Al26": [2.67, 4.91, 7.91], "Al39": [8.92, 2.25, 4.6], "Al41": [5.99, 4.12, 9.24], "Al43": [1.58, 6.95, 4.96], "N51": [2.78, 3.99, 1.88], "N58": [3.84, 4.21, 6.65], "O84": [-0.04, 3.58, 2.62], "O86": [2.47, 6.57, 7.35], "O88": [2.78, 5.32, 9.64], "O89": [9.95, 3.64, 5.2], "O90": [0.4, 7.5, 6.2], "O93": [8.08, 2.98, 3.15], "O96": [2.39, 2.13, 5.49], "O97": [6.86, 0.24, 3.28], "O104": [1.64, 7.13, 3.13], "O106": [1.12, 3.2, 0.04], "Cl112": [4.18, 3.01, 9.73]}}, {"charge": "−1", "unpaired_electrons": 1, "carriers": "some trapped elsewhere in the film", "lowest_of_the_charges_tried_at_fermi_levels": "unknown, as one charge has no reliable energy", "bonds_of_the_added_Cl": "Al at 2.16, Al at 2.34 Å", "atoms_with_most_spin": [{"atom": "Al23", "spin": 0.21, "from_the_added_atom_angstrom": 2.3, "bonds": "O at 1.84, N at 1.86, N at 1.89, Cl at 2.34 Å"}, {"atom": "Al8", "spin": 0.11, "from_the_added_atom_angstrom": 4.4, "bonds": "O at 1.80, O at 1.82, O at 1.85, O at 1.88 Å"}, {"atom": "Al36", "spin": 0.11, "from_the_added_atom_angstrom": 4.4, "bonds": "O at 1.73, N at 1.84, N at 1.86, O at 1.96 Å"}, {"atom": "Al24", "spin": 0.1, "from_the_added_atom_angstrom": 5.6, "bonds": "O at 1.75, O at 1.79, O at 1.80, N at 1.83 Å"}], "trapped_pairs": [{"what": "a pair of electrons", "mainly_on": [{"atom": "Al20", "share": 0.45, "from_the_added_atom_angstrom": 3.4, "bonds": "O at 1.82, O at 1.90, N at 2.03 Å"}]}], "unpaired_electrons_tried_in_either_method": [1], "starts": {"HSE06": 1, "r²SCAN": 42}, "largest_force_ev_per_angstrom": 0.033, "relaxed_positions_of_atoms_that_moved_over_0.15_angstrom": {"Al8": [4.07, 1.77, 5.41], "Al9": [0.85, 1.72, 9.83], "Al12": [6.41, 3.39, 3.62], "Al20": [1.86, 4.84, 11.14], "Al23": [3.87, 1.17, 8.16], "Al24": [3.16, 9.67, 5.62], "Al26": [2.69, 4.87, 7.91], "Al36": [1.46, 1.08, 6.73], "Al41": [5.98, 4.1, 9.24], "Al43": [1.61, 7.0, 4.97], "N51": [2.81, 3.99, 1.9], "N58": [3.83, 4.15, 6.62], "N63": [2.04, 1.29, 8.46], "O68": [3.01, 7.94, 5.32], "O69": [4.22, 9.19, 6.99], "O71": [10.54, 1.61, 6.73], "O80": [7.09, 2.82, 9.7], "O83": [5.17, 1.51, 6.9], "O84": [-0.03, 3.6, 2.65], "O86": [2.5, 6.55, 7.37], "O88": [2.78, 5.3, 9.64], "O90": [0.41, 7.49, 6.22], "O104": [1.68, 7.18, 3.15], "O106": [1.09, 3.22, 0.1], "Cl112": [4.2, 2.94, 9.65]}}]}